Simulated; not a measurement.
{"formula": "Ta3Nb2Au", "space_group": "P4/mmm", "property": "plasma frequency and Fermi velocity", "method": {"name": "r²SCAN", "program": "The DFT code and BoltzTraP2 26.3.1", "known_error": "In our tests on 28 metals, its plasma frequencies missed the measured ones by 13% in the median and were mostly too high, most of all in the magnets Fe and FeSn, at 1.7 and 2.6 times the measured."}, "notes": ["BoltzTraP2 interpolated the bands from 192 irreducible k-points. The sums over the Fermi surface are at 300 K, without spin–orbit coupling. The plasma frequency is Drude's, unscreened. All electrons are taken to have one mean free path λ, which isn't calculated. Correlations that make electrons heavier are left out."], "structure": {"cell": {"a": 3.354, "c": 9.531}, "sites": [["Ta", "1a", 0, 0, 0], ["Ta", "2g", 0, 0, 0.3289], ["Nb", "2h", 0.5, 0.5, 0.171], ["Au", "1d", 0.5, 0.5, 0.5]], "relaxed_in": "r²SCAN", "starting_structure": "a calculated one from the Alexandria database"}, "values": {"plasma_frequency_eV": 5.18, "rms_fermi_velocity_1e5_m_per_s": 4.78, "resistivity_times_mean_free_path_1e-16_ohm_m2": 9.31, "lowest_plasma_frequency_eV": 3.63, "highest_plasma_frequency_eV": 5.8, "resistivity_times_mean_free_path_along_best_axis_1e-16_ohm_m2": 7.53, "resistivity_times_mean_free_path_along_worst_axis_1e-16_ohm_m2": 17.7}, "ground_state": {"method": "r²SCAN", "program": "dft", "energy_above_hull_meV_per_atom": 63, "magnetic_order": "none"}, "notes_on_the_results": {"notes": ["The plasma frequency is 5.80 eV in the ab plane and 3.63 along c, with a root mean square of 5.18. On their own k-mesh, these sums have 0.80 states per eV and atom at the Fermi level.", "The resistivity times λ is 7.53 × 10⁻¹⁶ Ω m² in the ab plane and 17.7 along c, with a harmonic mean of 9.31."]}, "run_times": {"this_property": ["r²SCAN single point with band energies, 3 runs (6 atoms, 392 k-points): from 12 s (bands at 84 k-points) to 23 s (bands at 320 k-points) on 4 vCPUs (AMD EPYC), summing to 50 s.", "BoltzTraP2, band interpolation and Boltzmann transport, 2 runs (6 atoms, 7 bands): 5 s (84 irreducible k-points) and 6 s (192 irreducible k-points) on 4 vCPUs (AMD EPYC).", "Together these used 4.1 vCPU-minutes."]}}